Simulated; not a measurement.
{"formula": "HfNi4P2", "space_group": "P4_2/mnm", "property": "thermal expansion", "method": {"name": "the quasi-harmonic approximation to first order (Grüneisen's relation), by finite displacements in r²SCAN", "program": "The DFT code for the forces and stresses, with our own scripts for the phonons and their sums", "known_error": "In our test of r²SCAN on 24 metals, mostly elements, the mean coefficient near 300 K was typically 10% from the measured one, and nine in ten were within 27%, while along an axis r²SCAN and PBEsol differed by up to 7 × 10⁻⁶/K in seven metals, and by 17 in a layered one."}, "notes": ["The phonons are frozen waves at one special wavevector, in a supercell of 56 atoms, with the crystal pulled and pushed by up to 0.8%.", "The modes and the stiffness are kept as at 0 K, so above 300 K a real crystal's coefficient usually rises further than these do.", "The full quasi-harmonic approximation, which lets the crystal soften as it swells, is no surer than the first order. Here the full approximation takes each frequency as a straight line in the strain. In our test on seven cubic crystals, a fifth to a third of its rise over the first-order value came from that simplification.", "In our test, a finer set of wavevectors typically moved the Grüneisen parameter of a group of modes by under 0.1, but by up to 0.4, and its mean frequency by up to 6%.", "The listed modes are at the volume of 0 K, and their Grüneisen parameters are for pressure from all sides. A single mode's is less sure than a group's, above all at a low frequency.", "In a metal the axes are much less sure than their mean.", "Left out are defects, melting and other changes of phase, and any anharmonicity beyond the modes' shift with strain.", "A mean coefficient is over the directions, and at one temperature unless a range is named. The bulk moduli are Reuss's bound. Those at 0 and 300 K are the static lattice's at those temperatures' volumes, so they have only the softening that comes from swelling. The modes are grouped by frequency, and their Grüneisen parameters are weighted by heat capacity. Those, the thermal pressures and any compliances are at the volume of 0 K with zero-point motion, and the mean coefficient is the thermal pressure over three times the modulus there.", "Wavevectors q are in the reciprocal axes of the conventional cell.", "The values leave out spin–orbit coupling."], "structure": {"cell": {"a": 6.874, "c": 3.53}, "sites": [["Hf", "2a", 0, 0, 0], ["Ni", "8i", 0.1672, 0.5833, 0], ["P", "4f", 0.2805, 0.2805, 0]], "relaxed_in": "r²SCAN", "starting_structure": "a calculated one from the Materials Project"}, "values": {"mean_linear_expansion_at_300_K_1e-6_per_K": 10.7, "expansion_by_axis_at_300_K_1e-6_per_K": {"a": 11.0, "b": 11.0, "c": 10.1}, "thermal_pressure_by_axis_at_300_K_MPa_per_K": {"a": 6.6, "b": 6.6, "c": 7.0}, "compliances_at_0_K_per_TPa": {"S11 + S12": 3.56, "S13": -1.8, "S33": 4.85}, "mean_linear_expansion_by_temperature_1e-6_per_K": {"100 K": 6.1, "200 K": 9.5, "300 K": 10.7, "400 K": 11.2, "500 K": 11.5, "700 K": 11.8, "1000 K": 12.0, "1300 K": 12.2}, "mean_linear_expansion_from_300_to_1000_K_1e-6_per_K": 11.6, "fully_quasi_harmonic_expansion_at_300_K_1e-6_per_K": 11.4, "electrons_part_of_expansion_1e-6_per_K": 0.1, "mean_gruneisen_parameter_at_300_K": 2.13, "mean_frequency_by_third_of_the_modes_cm-1": {"lowest": 115, "middle": 203, "highest": 353}, "gruneisen_parameter_by_third_of_the_modes": {"lowest": 2.3, "middle": 2.3, "highest": 1.9}, "part_of_mean_expansion_by_third_of_the_modes_1e-6_per_K": {"lowest": 4.0, "middle": 3.8, "highest": 2.7}, "thermal_pressure_at_300_K_MPa_per_K": 6.7, "zero_point_swelling_percent_of_volume": 0.54, "volume_at_300_K_Å3_per_atom": 12.05, "density_at_300_K_g_per_cm3": 9.35, "static_bulk_modulus_GPa": 214, "bulk_modulus_at_0_K_GPa": 209, "bulk_modulus_at_300_K_GPa": 204, "heat_capacity_at_constant_pressure_at_300_K_J_per_K_mol_atoms": 23.3, "specific_heat_at_300_K_J_per_g_K": 0.343, "electrons_part_of_heat_capacity_J_per_K_mol_atoms": 0.5, "calculated_wavevectors": [{"at": "q = (1/2, 1/2, 1/4)", "modes_as_cm-1_and_gruneisen_parameter": [[86, 3.0], [86, 3.0], [93, 2.3], [93, 2.3], [100, 2.0], [100, 2.0], [103, 2.2], [103, 2.2], [128, 2.1], [128, 2.1], [138, 1.9], [138, 1.9], [156, 2.4], [156, 2.4], [163, 2.5], [163, 2.5], [171, 2.04], [171, 2.04], [193, 2.38], [193, 2.38], [206, 2.22], [206, 2.22], [208, 2.42], [208, 2.42], [227, 2.39], [227, 2.39], [256, 1.84], [256, 1.84], [270, 2.08], [270, 2.08], [318, 1.77], [318, 1.77], [319, 1.69], [319, 1.69], [388, 1.79], [388, 1.79], [390, 1.85], [390, 1.85], [391, 1.99], [391, 1.99], [393, 1.97], [393, 1.97]]}]}, "ground_state": {"method": "r²SCAN", "program": "dft", "energy_above_hull_meV_per_atom": 0, "magnetic_order": "none"}, "notes_on_the_results": {"notes": ["The wavevectors were chosen by the learned potentials PET-OMAD and PET-MAD, which give 10.3 and 12.7 × 10⁻⁶/K for the mean coefficient at 300 K, on structures that the potentials relaxed and DFT didn't. In our tests such a set typically missed a denser one's mean coefficient by 1%, and one time in ten by 4%, and an axis by three times as much.", "No mode at these wavevectors has a negative Grüneisen parameter.", "In DFT the crystal has no imaginary mode at the wavevectors that were calculated for these numbers, near the volume that zero-point motion gives it. The electrons are smeared by 0.25 eV, which can hide an instability that comes from states near the Fermi level. The crystal is stable throughout the zone in the learned potentials PET-OMAD, PET-MAD and PET-OMat, on structures that the potentials relaxed and DFT didn't.", "A separate calculation of its harmonic spectrum, by frozen waves, found no imaginary mode at its own wavevectors."]}, "run_times": {"this_property": ["The learned potential PET-OMAD, relaxation, and quasi-harmonic phonons in supercells (14-atom unit cell): 2.1 min on 4 vCPUs (AMD EPYC).", "The learned potential PET-MAD, relaxation, and quasi-harmonic phonons in supercells (14-atom unit cell): 2.5 min on 4 vCPUs (AMD EPYC).", "The learned potential PET-OMat, relaxation, and quasi-harmonic phonons in supercells (14-atom unit cell): 2.1 min on 4 vCPUs (AMD EPYC).", "r²SCAN single point, 16 runs (14 atoms, 216 k-points): 18 to 31 s each on 4 vCPUs (AMD EPYC), summing to 6.8 min.", "r²SCAN single point, 12 runs (56 atoms, 48 k-points): 83 s to 2.3 min each on 16 vCPUs (AMD EPYC), summing to 23 min.", "Together these used 7.1 vCPU-hours."]}}